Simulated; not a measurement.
{"formula": "C5H9N9", "space_group": "P2_1/m", "property": "orbital make-up of the electronic states", "method": {"name": "r²SCAN+rVV10, with Löwdin's projections of the states", "program": "our DFT code", "known_error": "In our tests on 61 crystals, our DFT code and VASP agreed within 0.05 eV on a centre and 1 point on a share nine times in ten, but another choice of orbitals often changes a share by 10 to 60% of itself, and typically moves a centre by 0.1 eV, or by 0.3 for an early metal's d and 0.7 for a metal's p."}, "notes": ["Our DFT code projects the states on free atoms' orbitals, made orthogonal by Löwdin's method, and our own script averages over energy, so counts and shares are approximate.", "A shell's centre is the mean energy of the middle 80% of its filled states, over all its element's atoms, and its marks are the means around their 10% and 90% points. Its count includes its share of the bonds, so a formally empty shell has one too.", "What a shell has below the lowest energy that is counted, as in the 2s bands of N, O and F, is left out, so its count can be short.", "Energies are from the valence-band top, and states are counted down to −12 eV. A shell may have gaps between its marks, so its centre is a mean and needn't be a level. Weight in a distant band can pull a mark far out, and the centre too.", "The shares of the highest filled and the lowest empty state are means over any states that are degenerate with them. Those within 0.3 eV can differ, since a flatter band nearby can outweigh that state.", "The rest of the states lies in shells that aren't named, such as most elements' outer s, or in no orbital, as between the atoms.", "The remaining notes are on the crystal's structure and ground state.", "In a crystal of molecules, the gap in r²SCAN+rVV10 was typically 35 to 45% narrower than by G₀W₀ in our tests."], "structure": {"cell": {"a": 3.652, "b": 19.088, "c": 5.655, "beta": 94.18}, "sites": [["C", "2e", 0.1472, 0.25, 0.0671], ["C", "4f", 0.1071, 0.5676, 0.2156], ["C", "4f", 0.5246, 0.6869, 0.6107], ["H", "2e", 0.3337, 0.25, 0.9248], ["H", "4f", -0.0249, 0.2036, 0.0518], ["H", "4f", -0.0141, 0.5209, 0.2878], ["H", "4f", 0.1006, 0.1007, 0.8754], ["H", "4f", 0.3078, 0.5532, 0.0904], ["N", "2e", 0.3476, 0.25, 0.3019], ["N", "4f", 0.2865, 0.6068, 0.4104], ["N", "4f", 0.3497, 0.6754, 0.3987], ["N", "4f", 0.4125, 0.5775, 0.6098], ["N", "4f", 0.4345, 0.1276, 0.258]], "relaxed_in": "r²SCAN+rVV10", "starting_structure": "a measured one from the Crystallography Open Database"}, "values": {"filled_shells": {"C 2p": {"electrons_per_atom": 2.7, "centre_eV": -5.82, "lower_mark_eV": -9.5, "upper_mark_eV": -2.8}, "H 1s": {"electrons_per_atom": 0.7, "centre_eV": -5.69, "lower_mark_eV": -9.6, "upper_mark_eV": -3.3}, "N 2p": {"electrons_per_atom": 3.0, "centre_eV": -4.66, "lower_mark_eV": -9.7, "upper_mark_eV": -1.5}}, "shares_within_0.3_eV_of_the_valence_band_top_percent": {"N 2p": 87, "H 1s": 6, "C 2p": 5, "the rest": 2}, "shares_within_0.3_eV_of_the_conduction_band_bottom_percent": {"N 2p": 89, "H 1s": 5, "C 2p": 2, "the rest": 4}, "shares_of_the_highest_filled_state_percent": {"N 2p": 87, "H 1s": 6, "C 2p": 5, "the rest": 2}, "shares_of_the_lowest_empty_state_percent": {"N 2p": 86, "H 1s": 7, "C 2p": 2, "the rest": 5}}, "ground_state": {"method": "r²SCAN+rVV10", "program": "our DFT code", "energy_above_hull_meV_per_atom": 295, "magnetic_order": "none"}, "notes_on_the_results": {"notes": ["The remaining notes are on the crystal's structure and ground state.", "Its volume ends 8% smaller than in the measured structure from which it began. The calculation leaves out thermal and zero-point expansion."]}, "run_times": {"this_property": ["Our DFT code, r²SCAN+rVV10 single point with density of states (46 atoms, 105 k-points, 450-point k-mesh for the density of states): 68 s on 16 vCPUs (AMD EPYC)."]}}